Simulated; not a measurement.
{"formula": "PbPo", "space_group": "Fm-3m", "property": "Seebeck coefficient against doping and temperature", "of": {"carriers": "holes"}, "method": {"name": "Boltzmann equation at a constant relaxation time, on r²SCAN's bands with spin–orbit coupling and without rVV10", "program": "The DFT code and BoltzTraP2 26.3.1", "known_error": "In our tests on six undoped semimetals at 300 K, it had the wrong sign in four, and missed the measured coefficients by 9 to 177 μV/K. In later tests with the DFT code on ScAs and WSi₂, whose bands overlap by over 1 eV, it had the right signs, and missed their small coefficients by up to 7 μV/K. In our tests on 18 doped crystals with gaps under 1 eV in r²SCAN, it missed 76 measured coefficients by 24 μV/K in the median, and nine in ten by under 100."}, "notes": ["BoltzTraP2 interpolated the bands from 450 k-points that symmetry leaves distinct, and misses further points near the edges by about 2 meV.", "Each mass is that of one parabolic band with as many holes and the same conductivity or Seebeck coefficient. Those are of the holes alone, and count the undoped crystal's own among them.", "While one sign of carrier conducts, the coefficient depends on how the relaxation time changes with energy, and not on its length. The second set of values has scattering in proportion to the density of states, which in doped crystals missed measurements by more, nearly always falling short, and sometimes had the wrong sign. Among undoped semimetals it had the measured sign in CoSi, NbP, NbAs, TaAs and ScAs, but on r²SCAN's bands not in Fe₂VAl.", "The highest power factor is sought among the dopings of 10¹⁷ to 10²¹ per cm³ that give the coefficient the carriers' own sign, and leave the Fermi level within 0.5 eV of the overlap.", "Doping only moves the Fermi level in the static crystal's bands, which is crude at 10²¹ per cm³. Phonon drag and polarons are left out, and whether the crystal can be so doped or so heated isn't calculated.", "The remaining notes are on the crystal's structure and ground state.", "Rough estimates, from structures that learned potentials relaxed, put some other structures of this formula higher, and DFT didn't calculate them.", "Nearly all the compounds of Po from which the hull is built are copies of like elements' compounds, so a missing competing phase is likelier than usual.", "Without spin–orbit coupling, the gap in r²SCAN+rVV10 of a compound of Pb, Bi or Po can be far wider than the real one, as it is in PbTe and Bi₂Te₃.", "With spin–orbit coupling a gap in r²SCAN+rVV10 is usually too narrow, so it needn't be nearer the real one than the gap without."], "caution": "Some of these results are doubtful; see the notes after them.", "structure": {"cell": {"a": 6.618}, "sites": [["Pb", "4a", 0, 0, 0], ["Po", "4b", 0.5, 0.5, 0.5]], "relaxed_in": "r²SCAN+rVV10", "starting_structure": "a measured one from the Crystallography Open Database"}, "values": {"net_doping_per_cm3": [1e+18, 1e+19, 1e+20, 1e+21], "seebeck_coefficient_microvolt_per_K": {"300 K": [66, 89, 110, 32], "600 K": [52, 63, 121, 65], "900 K": [36, 41, 86, 93]}, "seebeck_coefficient_with_scattering_by_density_of_states_microvolt_per_K": {"300 K": [15, 30, 55, -11], "600 K": [-6, -1, 35, -2], "900 K": [-15, -13, 4, 11]}, "conductivity_over_relaxation_time_1e18_per_ohm_m_s": {"300 K": [15, 16, 42, 220], "600 K": [33, 34, 47, 200], "900 K": [55, 55, 62, 180]}, "undoped_seebeck_coefficient_microvolt_per_K": {"300 K": 63, "600 K": 51, "900 K": 35}, "undoped_seebeck_coefficient_with_scattering_by_density_of_states_microvolt_per_K": {"300 K": 13, "600 K": -7, "900 K": -15}, "undoped_conductivity_over_relaxation_time_1e18_per_ohm_m_s": {"300 K": 15, "600 K": 33, "900 K": 55}, "undoped_carriers_of_each_sign_per_cm3": {"300 K": 2e+19, "600 K": 5.5e+19, "900 K": 1.1e+20}, "fermi_level_below_the_valence_band_top_eV": {"300 K": [0.0, 0.01, 0.07, 0.27], "600 K": [-0.01, 0.0, 0.04, 0.25], "900 K": [-0.02, -0.02, 0.02, 0.22]}, "conductivity_mass_in_electron_masses": {"300 K": [0.064, 0.064, 0.071, 0.13], "600 K": [0.081, 0.082, 0.086, 0.14], "900 K": [0.11, 0.11, 0.11, 0.16]}, "seebeck_mass_in_electron_masses": {"300 K": [0.93, 0.94, 0.97, 1.1], "600 K": [1.0, 1.0, 1.0, 1.1], "900 K": [1.1, 1.1, 1.1, 1.2]}, "highest_power_factor_over_relaxation_time_1e10_W_per_m_K2_s": {"300 K": 51, "600 K": 120, "900 K": 160}, "doping_at_that_power_factor_per_cm3": {"300 K": 1e+20, "600 K": 4e+20, "900 K": 7e+20}, "seebeck_coefficient_at_that_power_factor_microvolt_per_K": {"300 K": 101, "600 K": 107, "900 K": 106}, "overlap_of_these_bands_eV": 0.03}, "ground_state": {"method": "r²SCAN+rVV10", "program": "dft", "energy_above_hull_meV_per_atom": 0, "magnetic_order": "none"}, "notes_on_the_results": {"notes": ["The undoped crystal's own electrons and holes change the coefficient by 10 μV/K or more up to 10¹⁹ per cm³ at 300 K, up to 10²⁰ at 600 K and up to 10²⁰ at 900 K, and the second set's often at heavier doping and lower temperature too. Those values hang on the overlap, and on giving electrons and holes the same relaxation time. r²SCAN can close a real gap. HSE06 gives these bands no gap.", "The bands have an overlap of 0.03 eV, against a gap of 0.59 eV without spin–orbit coupling. A narrow gap or an overlap can change much with the method, and these results with it.", "Within 0.3 eV of their top, the valence bands have maxima at a point near k = (0.36, 0.36, 0.01) (12 valleys). Here k is in the reciprocal axes of the conventional cell. Valleys with a barrier of under 15 meV between them count as one.", "The undoped values hang on the overlap, and the coefficient above all on the assumption that electrons and holes have the same relaxation time. At 600 and 900 K the two sets disagree even in its sign, so the bands alone don't settle it."]}, "run_times": {"this_property": ["r²SCAN single point, 2 runs (2 atoms): 2 s (5×5×5 k-mesh) and 2 s (8×8×8 k-mesh) on 4 vCPUs (AMD EPYC).", "r²SCAN single point with band energies, 2 runs (2 atoms, 7×7×7 k-mesh): 2 s (bands at 15 k-points) and 3 s (bands at 72 k-points) on 4 vCPUs (AMD EPYC).", "r²SCAN+SOC single point with band energies, 4 runs (2 atoms, 6×6×6 k-mesh): from 10 s (bands at 29 k-points) to 49 s (bands at 242 k-points) on 4 vCPUs (AMD EPYC), summing to 1.9 min.", "BoltzTraP2, band interpolation and Boltzmann transport (2 atoms, 4 bands, 450 irreducible k-points): 19 s on 4 vCPUs (AMD EPYC).", "BoltzTraP2, band interpolation and search for valleys (2 atoms, 4 bands, 450 irreducible k-points): 17 s on 4 vCPUs (AMD EPYC).", "Together these used 10 vCPU-minutes."]}}